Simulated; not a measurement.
{"formula": "HfO2", "space_group": "P4_2/nmc", "property": "spin–orbit splittings at the band edges", "method": {"name": "r²SCAN with spin–orbit coupling", "program": "dft", "known_error": "In our tests on 11 semiconductors with no atom heavier than tellurium, r²SCAN's split-off energies were typically 5% under the measured ones (in Carrier and Wei, arXiv:cond-mat/0403409), while its gaps are usually too narrow, and its spin splittings have had only one test against measurement (Sakano et al., arXiv:1205.3005)."}, "notes": ["The bands, and so the gap, were made self-consistent with spin–orbit coupling, with no atom moved.", "The crystal has an inversion, which with time reversal keeps every level twofold, so no band's spins are split.", "Coordinates of k are in the reciprocal axes of the conventional cell.", "The remaining notes are on the crystal's structure and ground state.", "The gap in r²SCAN is typically 20 to 30% too narrow, by our tests."], "values": {"r²SCAN_gap_without_the_coupling_eV": 5.27, "r²SCAN_gap_with_the_coupling_eV": 5.27, "valence_top_at": "near k = (0, 0, 0.48)", "conduction_bottom_at": "Γ", "valence_spin_splitting_meV": 0, "valence_spin_splitting_coefficient_α_eV_Å": 0, "conduction_spin_splitting_meV": 0, "conduction_spin_splitting_coefficient_α_eV_Å": 0}, "measured": ["Measured on HfO2 (phase not stated): band gap 5.8 eV (approximate value).", "Measured on HfO2 (phase not stated): band gap 5.8 eV (approximate).", "Measured on HfO2 (monoclinic, P21/c): band gap 5.7 eV."], "structure": {"origin_choice": 2, "cell": {"a": 3.577, "c": 5.202}, "sites": [["Hf", "2a", 0.75, 0.25, 0.75], ["O", "4d", 0.25, 0.25, 0.0539]], "relaxed_in": "r²SCAN", "starting_structure": "a calculated one from the Materials Project"}, "ground_state": {"method": "r²SCAN", "program": "dft", "energy_above_hull_meV_per_atom": 48, "magnetic_order": "none"}, "notes_on_the_results": {"notes": ["Without the coupling, neither edge is a threefold level that lies clear of the other bands, so no split-off energy is given.", "The remaining notes are on the crystal's structure and ground state.", "The crystal lies 48 meV per atom above another structure of this formula, a measured one (COD 1528988) in space group P2_1/c."]}, "run_times": {"this_property": ["r²SCAN+SOC single point with band energies (6 atoms, 150 k-points, with a search for the band edges): 15 s on 16 vCPUs (AMD EPYC)."]}}